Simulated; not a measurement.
{"formula": "RbCdScS3", "space_group": "P2_1/m", "property": "relaxed structure and formation energy", "method": {"name": "r²SCAN+rVV10", "program": "dft"}, "notes": ["A learned potential took the relaxation's first steps, and DFT finished it. No distortion of lower symmetry was looked for, except any that an order of spins or orbitals brings, so the crystal may be unstable against one.", "The hull is built from a list of measured and predicted phases of these elements, in the same method. Most of those were relaxed by a learned potential and then loosely by DFT, which in a few left the potential's cell as it was.", "In our tests the cohesive energies of 22 transition metals missed by 0.4 eV per atom on average, and a compound carries its elements' errors in proportion.", "A label such as S1 counts that element's sites, in the structure's order.", "Our list of phases has no other structure of this formula, so none was compared.", "The gap in r²SCAN+rVV10 is typically 20 to 30% too narrow, by our tests."], "values": {"formation_energy_eV_per_atom": -1.539, "energy_above_hull_meV_per_atom": 72, "cohesive_energy_eV_per_atom": 4.14, "band_gap_eV": 2.47, "gap_is_direct": true, "least_direct_gap_eV": 2.47, "density_g_per_cm3": 3.66, "volume_Å3_per_atom": 25.66, "magnetic_order": "none", "dimensions_of_bonding": 3, "is_polar": false, "nearest_neighbours_Å": {"Cd–S": 2.45, "Sc–S": 2.48, "Rb–S": 3.28}, "neighbours": {"Rb": "7 S at 3.28 to 3.56 Å", "Cd": "4 S (1 at 2.45, 2 at 2.52 and 1 at 2.67 Å), 2 Cd at 3.01 Å and 2 Sc at 3.33 Å [CdS₄ tetrahedron, angles 103 to 114°]", "Sc": "6 S (5 at 2.48 to 2.65 and 1 at 2.98 Å) and 2 Cd at 3.33 Å [ScS₆ octahedron, uneven bonds, angles 83 to 98°]", "S1": "1 Cd at 2.45 Å, 2 Sc at 2.65 Å and 3 Rb (1 at 3.43 and 2 at 3.45 Å)", "S2": "3 Sc (1 at 2.48 and 2 at 2.61 Å) and 2 Rb at 3.28 Å", "S3": "3 Cd (2 at 2.52 and 1 at 2.67 Å), 1 Sc at 2.98 Å and 2 Rb at 3.56 Å"}, "shortest_distances_of_other_pairs_Å": {"Sc–Sc": 3.62, "Rb–Cd": 3.89, "Rb–Rb": 3.94}, "lowest_mixture_of_other_formulas": [{"formula": "RbScS2", "space_group": "R-3m", "share_of_atoms": 0.667, "formation_energy_eV_per_atom": -2.024}, {"formula": "CdS", "space_group": "P6_3mc", "share_of_atoms": 0.333, "formation_energy_eV_per_atom": -0.786, "structure_is_from": "the Materials Project"}], "energy_above_that_mixture_meV_per_atom": 72}, "structure": {"cell": {"a": 8.489, "b": 3.941, "c": 9.779, "beta": 109.79}, "sites": [["Rb", "2e", 0.23, 0.25, 0.2493], ["Cd", "2e", 0.0862, 0.25, 0.6182], ["Sc", "2e", 0.6677, 0.25, 0.123], ["S", "2e", 0.124, 0.25, 0.8783], ["S", "2e", 0.5238, 0.25, 0.8562], ["S", "2e", 0.7665, 0.25, 0.446]], "relaxed_in": "r²SCAN+rVV10", "before_relaxation": {"source": "a calculated one from the Alexandria database", "space_group": "P2_1/m", "cell": {"a": 8.664, "b": 3.979, "c": 10.021, "beta": 110.46}, "sites": [["Rb", "2e", 0.2273, 0.25, 0.2427], ["Cd", "2e", 0.0884, 0.25, 0.6179], ["Sc", "2e", 0.6652, 0.25, 0.1225], ["S", "2e", 0.1296, 0.25, 0.8757], ["S", "2e", 0.5246, 0.25, 0.8597], ["S", "2e", 0.7684, 0.25, 0.4466]]}}, "notes_on_the_results": {"notes": ["Through its 4 S, Cd shares edges with 2 Cd and 2 Sc, and corners with 2 Cd (Cd–S–Cd 103°) and 1 Sc. Through its 6 S, Sc shares edges with 2 Cd and 4 Sc, and a corner with 1 Cd. That count leaves out Rb.", "The formation energy is relative to bcc Rb, hcp Cd, hcp Sc (ferromagnetic in r²SCAN+rVV10, unlike the real metal; the moments lower that metal by about 40 meV per Sc atom) and orthorhombic S₈.", "No moments survive from a start with parallel spins.", "The band gap is direct, at Γ. The conduction bands are as low at the zone-boundary point k = (0, 0, 0.5), to within 0.01 eV. Here k is in the reciprocal axes of the conventional cell."], "on_the_method": {"known_error": "On compounds with a large volume per atom in our tests, it missed measured formation enthalpies by 0.06 eV per atom and volumes by 1.7% on average. Its competing phases and elements may have used any of our builds. Put on one zero, their energies agreed within 0.13 meV per atom in nine of ten, but about one magnetic run in fifty ended in another state."}}, "run_times": {"relaxation_and_ground_state": ["The learned potential PET-MAD, first guess at the structure, which DFT may not use (12 atoms): 15 s on 4 vCPUs (Intel Xeon).", "r²SCAN+rVV10 single point (12 atoms, 36 k-points, spin-polarised): 18 s on 4 vCPUs (Intel Xeon).", "r²SCAN+rVV10 single point (12 atoms, 120 k-points): 7 s on 16 vCPUs (Intel Xeon).", "r²SCAN+rVV10 relaxation (12 atoms, 36 k-points, 6 steps): 10 s on 16 vCPUs (Intel Xeon).", "r²SCAN+rVV10 single point with band energies (12 atoms, 36 k-points, bands at 85 k-points): 13 s on 16 vCPUs (Intel Xeon).", "r²SCAN+rVV10 single point with band energies, 2 runs (12 atoms, 36 k-points): 19 s (bands at 10 k-points) and 20 s (bands at 22 k-points) on 4 vCPUs (Intel Xeon).", "Together these used 13 vCPU-minutes."]}}